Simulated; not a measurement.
{"formula": "FeAl2O4", "space_group": "I4_1/amd", "property": "refractive index and optical absorption", "method": {"name": "r²SCAN+U by independent particles, moved to HSE06's gap, without excitons, local fields, phonons or spin–orbit coupling", "program": "dft", "known_error": "We have no test on magnets, and in our tests on 54 other crystals with direct gaps over 1.2 eV, it missed the refractive index measured below the gap by 3% on average."}, "notes": ["In a magnet one shift for all transitions is crude, and those within an ion's own shell, which colour many such crystals, are missing.", "The onsets share the error of HSE06's gap. In our tests on 44 magnetic insulators of 3d metals, HSE06 missed the measured gap, mostly an edge of absorption, by 0.7 eV on average, and was usually too wide.", "Coordinates of k are in the reciprocal axes of the conventional cell.", "The remaining notes are on the crystal's structure and ground state.", "In our tests on oxides, the gap in r²SCAN with a U missed measured ones by 0.5 eV on average, and was about as often too wide as too narrow.", "r²SCAN+U can choose the wrong magnetic order, or give one to a crystal that really has none.", "With a U, an order of the d orbitals can distort a crystal far more than it really does."], "caution": "The crystal's structure or ground state is in some doubt; see the notes after the results.", "values": {"refractive_index_at_long_wavelengths": 1.78, "electronic_permittivity": 3.17, "refractive_index_at_589_nm": 1.8, "refractive_index_at_589_nm_by_polarisation": {"across c": 1.81, "along c": 1.79}, "birefringence_at_long_wavelengths": 0.013, "birefringence_at_589_nm": 0.015, "abbe_number": 52, "onset_of_direct_absorption_at_1_per_μm_eV": 3.98, "onset_above_band_gap_eV": 0.57, "onset_of_direct_absorption_at_10_per_μm_eV": 5.88, "direct_absorption_at_589_nm_per_μm": 0, "efficiency_of_an_ideal_solar_cell_0.5_μm_thick_by_direct_absorption_percent": 0.1}, "measured": ["Measured on FeAl2O4 (hercynite, Fd-3m): refractive index 1.835 (at 589 nm).", "Measured on FeAl2O4 (hercynite, Fd-3m): refractive index 1.8 (at 589 nm, approximate value).", "Measured on FeAl2O4 (spinel, Fd-3m): refractive index 1.83 (at 589 nm).", "Measured on FeAl2O4 (hercynite, Fd-3m): refractive index 1.8 (at 589 nm)."], "structure": {"origin_choice": 2, "cell": {"a": 5.715, "c": 8.294}, "sites": [["Fe", "4a", 0, 0.75, 0.125], ["Al", "8d", 0, 0, 0.5], ["O", "16h", 0, 0.0284, 0.2682]], "relaxed_in": "r²SCAN+U (U = 2.5 eV on Fe)", "starting_structure": "a calculated one from the Materials Project"}, "ground_state": {"method": "r²SCAN+U", "program": "dft", "energy_above_hull_meV_per_atom": 0, "magnetic_order": "antiferromagnetic"}, "notes_on_the_results": {"notes": ["Every transition is moved up by 0.75 eV, which makes the least direct gap 3.72 eV, as in HSE06. The band gap in HSE06 is 3.41 eV, and without phonons nothing is absorbed between the two.", "The transition across r²SCAN+U's least direct gap, at the zone-boundary point k = (0, 0, 1), is forbidden or nearly so: its Kane energy 2|p|²/m is under 0.01 eV. No transition at that point up to 3.0 eV higher has a mean Kane energy of 1 eV.", "The polarisations' onsets lie close together: their spread, from where one reaches 1 per μm to where all do, is 0.01 eV.", "Up to 11 eV, the mean ε₂, smoothed, has peaks of 0.25 at 4.4 eV, 0.59 at 6.1 eV, 2.5 at 7.8 eV and 2.3 at 9.2 eV.", "The remaining notes are on the crystal's structure and ground state.", "The crystal's relaxation began in space group Fd-3m with 14 atoms in the primitive cell, and didn't keep that symmetry.", "The lowest calculated mixture of competing phases rests on the fitted energy of Fe, with which that metal's compounds are usually off by 0.1 eV for each of its atoms, and seldom by over 0.3. Alloys and other metal-rich compounds of Fe are left out in r²SCAN+U, and one of them might lower the mixture."]}, "run_times": {"this_property": ["HSE06 single point with band energies (14 atoms, 75 k-points, bands at 1 k-point, spin-polarised): 41 s on 16 vCPUs (AMD EPYC).", "r²SCAN+U single point with independent-particle optics, 2 runs (14 atoms, 7×7×7 k-mesh, spin-polarised): 67 s (1 k-point for the optics, 31 empty bands) and 7.5 min (44 empty bands) on 4 vCPUs (Intel Xeon).", "Together these used 45 vCPU-minutes."]}}